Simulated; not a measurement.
{"subject": "a clean grain boundary", "material": "W (bcc)", "boundary": "Σ65 (11 3 0)[001] symmetric tilt boundary", "method": "Plane-wave PAW DFT in our DFT code, at 0 K, without vibrations or spin–orbit coupling. The cell is a periodic bicrystal of 102 atoms, with two equivalent boundaries about 14 Å apart. r²SCAN relaxed its atoms (to 0.01 eV/Å, from a shaken start in place of the program's test for saddles) and its third vector, with the other two held at r²SCAN's bulk lattice. The boundary's energy is the bicrystal's excess over the perfect crystal, on the same k-points in the plane. The work of separation is the energy to part one boundary into two faces in the same repeat, so it has no plastic work and no larger reconstruction. The faces are as the cut leaves them, and may keep part of the boundary. r²SCAN relaxed the faces on a coarser mesh, and their energy is on the bicrystal's. The values in PBEsol and RPBE are single points on r²SCAN's structures, scaled evenly to each method's own bulk volume. The bicrystal's mesh has 56 k-points, a Gaussian smearing of 0.15 eV is extrapolated to none, and the smooth cutoff's middle is 450 eV in r²SCAN, 450 eV in PBEsol and 450 eV in RPBE. The search for lower electronic states was on for these energies.", "search": "Potentials only proposed the structures. 8,928 trials, many with annealing, varied the grains' slide and the boundary's number of atoms, in repeats of up to 2 coincidence cells. Most ran on the learned potential NEP89, and the learned potential PET-MAD ranked the best. The first two searches, which were independent, did not end on the same energy. r²SCAN relaxed 5 candidates, and this is the lowest that ended soundly, or the simplest within 0.003 J/m² plus 0.7% of it. The cut is the weakest that the potential found among 74 flat and wavy ones, with the two weakest compared in r²SCAN.", "lab_check": "This sort missed its lab check, of clean boundaries in metals. The median of three of our higher-energy boundaries stood for a polycrystal. The energies were measured hot, and ours are at 0 K. Works of separation are unchecked.", "our_tests": "These are of samples from all our crystals. Of 62 boundaries searched again, about three times as long and from other seeds, 4 fell by 3 to 5% in energy and no other by over 1%. In 30, grains 1.7 times as thick changed the energy by 1.3% on average (at most 6.5%), and the excess volume by 0.03 Å (10% of its mean). Relaxing 13 again, with no symmetry and the program's own tolerances and test for saddles, left 12 within 0.5%, while one grain of the other transformed. On six, VASP's r²SCAN was within 3% of our DFT code's in the work of separation, and in the energy within 4%, or 0.003 J/m² for a twin of 0.02.", "geometry": {"relation": "The upper grain is the lower one turned by 180° about the boundary's normal.", "disorientation_deg": 30.5, "lower_grain's_directions": {"x": "[001]", "y": "[3 -11 0]"}, "r²SCAN_lattice_constants_A": [3.169, 3.169, 3.169], "in_series": ["symmetric tilt about [001], at 30.5° (the tilt angle, which is 0° on (100))"]}, "boundary_energy_J_m2": {"r²SCAN": 2.742, "PBEsol": 2.625, "RPBE": 2.445}, "work_of_separation_J_m2": {"r²SCAN": 5.57, "PBEsol": 5.72, "RPBE": 4.83}, "agreement": "The methods agree on the sign of the boundary's energy, and span 11% of r²SCAN's value. The methods agree on the sign of the work of separation, and span 16% of r²SCAN's value.", "r²SCAN_plain_faces": {"about": "r²SCAN relaxed the perfect crystal's slab, 14 Å thick or more and in its smallest repeat, at the flat cut on this plane that the potential found weakest. Where the grains' planes differ, it's the mean of their two slabs. The work to those faces is the work of that cleaving less the boundary's energy.", "work_of_cleaving_the_perfect_crystal_J_m2": 8.28, "work_of_separation_to_those_faces_J_m2": 5.54}, "r²SCAN_form": {"about": "A bond joins atoms within 3.83 Å. An atom is disturbed if its nearest shells, of twelve or more atoms, lie, as a root mean square, over a tenth of the shortest bond from their places in either grain. A hole's radius is the distance from its middle to the nearest nucleus. Counts are for one boundary.", "excess_volume_A3_per_A2": 0.3, "repeat_in_coincidence_cells": 1, "repeat's_area_A2": 57.3, "the_boundary's_plane_is": "no mirror or glide plane", "disturbed_atoms_per_nm2": 31.4, "net_bonds_missing_per_nm2": 10.5, "bonds_cut_in_separation_per_nm2": 52.4, "shortest_distances_A": {"bicrystal": {"W–W": 2.53}, "bulk": {"W–W": 2.74}}, "roomiest_hole's_radius_A": {"bicrystal": 2.32, "bulk": 1.77}}, "r²SCAN_sites": {"about": "The 12 most disturbed of the boundary's unlike sites, and then the bulk's.", "columns": ["element", "height_over_the_boundary_A", "in_each_repeat", "bonds", "shortest_bond_A", "mean_bond_A", "voronoi_volume_A3", "bader_charge_e"], "rows": [["W", 0.0, 1, 14, 2.7, 3.0, 17.7, 0.09], ["W", 0.0, 1, 14, 2.71, 3.04, 18.2, 0.07], ["W", 0.0, 1, 15, 2.87, 3.15, 19.8, 0.08], ["W", 0.0, 1, 13, 2.59, 2.86, 15.3, -0.03], ["W", 1.24, 2, 13, 2.56, 2.96, 16.9, 0.02], ["W", 1.25, 2, 13, 2.53, 2.92, 15.9, -0.01], ["W", 1.26, 2, 13, 2.6, 2.99, 17.5, 0.02], ["W", 2.25, 2, 13, 2.68, 2.96, 17.4, -0.05], ["W", 2.17, 2, 13, 2.66, 2.93, 16.6, -0.06], ["W", 2.15, 2, 13, 2.63, 2.9, 15.9, -0.07], ["W", 1.64, 2, 14, 2.59, 2.96, 16.4, 0.01], ["W", 2.97, 2, 14, 2.63, 2.91, 15.6, 0.01], ["W", "bulk", null, 14, 2.74, 2.93, 15.9, 0.0]]}, "r²SCAN_other_forms": [{"repeat_in_coincidence_cells": 1, "boundary_energy_J_m2": 2.769, "excess_volume_A3_per_A2": 0.31}, {"repeat_in_coincidence_cells": 2, "boundary_energy_J_m2": 2.854, "excess_volume_A3_per_A2": 0.31}], "r²SCAN_structure": {"about": "The relaxed bicrystal, in Cartesian Å. One boundary lies at z = 14.48, and the other at about 0.", "cell": [[3.169, 0.0, 0.0], [-1.584, 18.066, 0.0], [0.0, 0.0, 28.956]], "atoms": ["W -0.79 15.50 0.00", "W 2.38 5.31 0.00", "W 0.79 0.61 0.00", "W 0.79 10.31 0.00", "W 1.10 7.34 1.24", "W 2.57 2.47 1.25", "W -0.49 12.34 1.26", "W 0.89 17.33 1.64", "W 0.98 4.37 2.15", "W -0.54 9.31 2.17", "W 1.03 14.32 2.25", "W 0.96 1.23 2.97", "W 2.59 6.28 3.18", "W 1.02 11.25 3.21", "W -0.64 16.21 3.51", "W 2.56 3.23 4.11", "W 1.01 8.23 4.21", "W -0.58 13.20 4.29", "W 2.54 0.11 4.76", "W 0.99 5.17 5.15", "W -0.58 10.16 5.23", "W 0.98 15.12 5.43", "W 0.98 2.09 5.96", "W -0.58 7.11 6.20", "W 1.00 12.08 6.28", "W -0.61 17.07 6.64", "W 2.58 4.05 7.11", "W 1.01 9.03 7.24", "W -0.59 14.01 7.37", "W 2.56 0.99 7.84", "W 1.00 5.99 8.20", "W -0.58 10.96 8.28", "W 0.98 15.97 8.51", "W 0.98 2.94 9.04", "W -0.58 7.91 9.25", "W 0.99 12.90 9.32", "W -0.62 17.96 9.71", "W 2.59 4.87 10.18", "W 1.01 9.84 10.27", "W -0.60 14.84 10.37", "W 2.53 1.86 10.97", "W 1.02 6.82 11.27", "W -0.57 11.79 11.30", "W 0.96 16.83 11.50", "W 1.03 3.75 12.23", "W -0.54 8.75 12.31", "W 0.98 13.69 12.33", "W 0.89 0.74 12.84", "W -0.49 5.73 13.21", "W -0.60 15.60 13.23", "W 1.10 10.73 13.24", "W 2.38 2.56 14.48", "W -0.79 12.75 14.48", "W 0.79 17.46 14.48", "W 0.79 7.75 14.48", "W 0.48 10.73 15.72", "W -0.98 15.60 15.73", "W 2.07 5.73 15.74", "W 0.70 0.74 16.12", "W 0.61 13.69 16.63", "W 2.13 8.75 16.64", "W 0.56 3.75 16.72", "W 0.63 16.83 17.45", "W -1.01 11.79 17.66", "W 0.56 6.82 17.69", "W 2.22 1.86 17.99", "W -0.98 14.84 18.59", "W 0.57 9.84 18.69", "W 2.16 4.87 18.77", "W -0.96 17.96 19.24", "W 0.59 12.90 19.63", "W 2.16 7.91 19.70", "W 0.60 2.94 19.91", "W 0.61 15.97 20.44", "W 2.16 10.96 20.68", "W 0.58 5.99 20.76", "W 2.20 0.99 21.12", "W -1.00 14.01 21.59", "W 0.57 9.03 21.72", "W 2.17 4.05 21.85", "W -0.97 17.07 22.32", "W 0.58 12.08 22.68", "W 2.16 7.11 22.75", "W 0.61 2.09 22.99", "W 0.60 15.12 23.52", "W 2.16 10.16 23.73", "W 0.59 5.17 23.80", "W 2.21 0.11 24.19", "W -1.01 13.20 24.66", "W 0.57 8.23 24.74", "W 2.19 3.23 24.84", "W -0.95 16.21 25.44", "W 0.56 11.25 25.74", "W 2.16 6.28 25.77", "W 0.63 1.23 25.98", "W 0.56 14.32 26.71", "W 2.13 9.31 26.79", "W 0.61 4.37 26.80", "W 0.70 17.33 27.32", "W 2.07 12.34 27.69", "W 2.19 2.47 27.71", "W 0.48 7.34 27.71"]}, "run_times": ["search for the boundary's low forms, on the learned potential NEP89 (in LAMMPS) and the learned potential PET-MAD, 4 runs: 493 to 1,536 s each on 16 vCPUs (AMD EPYC, Intel Xeon).", "r²SCAN relaxation of the bulk, in our DFT code (1 atoms): 18 s on 16 vCPUs (AMD EPYC).", "r²SCAN relaxation of one form of the boundary, with single points of it and of the perfect crystal, in our DFT code, 4 runs (102 to 108 atoms): 374 to 691 s each on 16 vCPUs (AMD EPYC, Intel Xeon 6975P-C).", "r²SCAN relaxation of one form of the boundary, with single points of it and of the perfect crystal, in our DFT code (208 atoms): 688 s on 32 vCPUs (AMD EPYC).", "r²SCAN single points of the bicrystal and the perfect crystal, in our DFT code, 3 runs (102 to 208 atoms): 893 to 4,021 s each on 32 vCPUs (AMD EPYC, Intel Xeon).", "search for the weakest cut, on the learned potential PET-MAD (102 atoms): 90 s on 16 vCPUs (AMD EPYC).", "r²SCAN relaxation and single point of the cleaved cell, in our DFT code, 2 runs (102 atoms): 1,949 to 3,943 s each on 32 vCPUs (AMD EPYC 9755, Intel Xeon).", "PBEsol relaxation of the bulk, in our DFT code (1 atoms): 13 s on 16 vCPUs (AMD EPYC).", "PBEsol single points of the bicrystal and the perfect crystal, in our DFT code (102 atoms): 1,344 s on 16 vCPUs (Intel Xeon).", "PBEsol single point of the cleaved cell, in our DFT code (102 atoms): 1,409 s on 32 vCPUs (AMD EPYC 9755).", "RPBE relaxation of the bulk, in our DFT code (1 atoms): 14 s on 16 vCPUs (AMD EPYC).", "RPBE single points of the bicrystal and the perfect crystal, in our DFT code (102 atoms): 809 s on 16 vCPUs (AMD EPYC).", "RPBE single point of the cleaved cell, in our DFT code (102 atoms): 3,738 s on 32 vCPUs (Intel Xeon).", "search for the perfect crystal's weakest flat cut, on the learned potential PET-MAD (51 atoms): 24 s on 8 vCPUs (AMD EPYC).", "r²SCAN relaxation and single point of the cleaved cell, in our DFT code (51 atoms): 1,838 s on 16 vCPUs (Intel Xeon)."]}